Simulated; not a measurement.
{"formula": "RbTl5Br6", "space_group": "C2/m", "property": "refractive index and optical absorption", "method": {"name": "r²SCAN+rVV10 by independent particles, moved to HSE06's gap, without excitons, local fields, phonons or spin–orbit coupling", "program": "dft", "known_error": "In our tests on 54 crystals with direct gaps over 1.2 eV, it missed the refractive index measured below the gap by 3% on average, while Abbe numbers were about a quarter too high, and absorption near the edge was often only half the measured."}, "notes": ["The onsets share the error of HSE06's gap. In our tests on ten halides of Tl or Pb, HSE06 without spin–orbit coupling missed the measured gap by 0.3 eV on average, either way.", "In our tests on five halides of Tl or Pb, HSE06's gap with the coupling was 0.4 to 1.0 eV narrower than the measured one.", "Coordinates of k are in the reciprocal axes of the conventional cell.", "The remaining notes are on the crystal's structure and ground state.", "Without spin–orbit coupling, the gap in r²SCAN+rVV10 of a halide of Tl or Pb is typically about 10% too narrow.", "With spin–orbit coupling a gap in r²SCAN+rVV10 is usually too narrow, so it needn't be nearer the real one than the gap without."], "caution": "Some of these results are doubtful; see the notes after them.", "structure": {"cell": {"a": 8.134, "b": 14.083, "c": 8.135, "beta": 109.46}, "sites": [["Rb", "2a", 0, 0, 0], ["Tl", "2d", 0, 0.5, 0.5], ["Tl", "4g", 0, 0.3326, 0], ["Tl", "4h", 0, 0.165, 0.5], ["Br", "4i", 0.2558, 0, 0.7509], ["Br", "8j", 0.2462, 0.331, 0.7466]], "relaxed_in": "r²SCAN+rVV10", "starting_structure": "a calculated one from the Alexandria database"}, "values": {"refractive_index_at_long_wavelengths": 2.09, "electronic_permittivity": 4.37, "refractive_index_at_589_nm": 2.19, "birefringence_at_long_wavelengths": 0.001, "birefringence_at_589_nm": 0.001, "abbe_number": 14, "onset_of_direct_absorption_at_1_per_μm_eV": 3.29, "onset_above_band_gap_eV": 0.05, "onset_of_direct_absorption_at_10_per_μm_eV": 3.94, "direct_absorption_at_589_nm_per_μm": 0, "efficiency_of_an_ideal_solar_cell_0.5_μm_thick_by_direct_absorption_percent": 2.3}, "ground_state": {"method": "r²SCAN+rVV10", "program": "dft", "energy_above_hull_meV_per_atom": 30, "magnetic_order": "none"}, "notes_on_the_results": {"notes": ["Every transition is moved up by 0.44 eV, which makes the least direct gap 3.25 eV, as in HSE06. That is also its band gap.", "The transition across r²SCAN+rVV10's least direct gap, at the zone-boundary point k = (0, 1, 0), is allowed: its Kane energy 2|p|²/m is 1.25 eV, as a mean over polarisations.", "The polarisations' onsets lie close together: their spread, from where one reaches 1 per μm to where all do, is 0.03 eV.", "Up to 10 eV, the mean ε₂, smoothed by 0.1 eV, has a peak of 9.9 at 5.6 eV.", "Spin–orbit coupling, which is left out, narrows the least direct gap by 0.27 eV, and may move the onsets by as much."]}, "run_times": {"this_property": ["HSE06 single point with band energies (12 atoms, 3×3×3 k-mesh, bands at 5 k-points): 27 s on 16 vCPUs (Intel Xeon).", "r²SCAN+rVV10 single point with independent-particle optics (12 atoms, 36 k-points, 133 bands, k·p interpolation between the k-points): 3.2 min on 4 vCPUs (Intel Xeon).", "r²SCAN+rVV10 single point with independent-particle optics (12 atoms, 36 k-points, 1 k-point for the optics, 30 empty bands): 91 s on 4 vCPUs (Intel Xeon).", "Together these used 26 vCPU-minutes."]}}